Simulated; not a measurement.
{"formula": "Mo5B2As", "space_group": "I4/mcm", "property": "plasma frequency and Fermi velocity", "method": {"name": "r²SCAN", "program": "The DFT code and BoltzTraP2 26.3.1", "known_error": "In our tests on 28 metals, its plasma frequencies missed the measured ones by 13% in the median and were mostly too high, most of all in the magnets Fe and FeSn, at 1.7 and 2.6 times the measured."}, "notes": ["BoltzTraP2 interpolated the bands from 1590 irreducible k-points. The sums over the Fermi surface are at 300 K, without spin–orbit coupling. The plasma frequency is Drude's, unscreened. All electrons are taken to have one mean free path λ, which isn't calculated. Correlations that make electrons heavier are left out."], "structure": {"cell": {"a": 6.057, "c": 11.187}, "sites": [["Mo", "4c", 0, 0, 0], ["Mo", "16l", 0.1615, 0.6615, 0.1366], ["B", "8h", 0.3775, 0.8775, 0], ["As", "4a", 0, 0, 0.25]], "relaxed_in": "r²SCAN", "starting_structure": "a calculated one from the Alexandria database"}, "values": {"plasma_frequency_eV": 4.63, "rms_fermi_velocity_1e5_m_per_s": 4.04, "resistivity_times_mean_free_path_1e-16_ohm_m2": 9.9, "lowest_plasma_frequency_eV": 4.63, "highest_plasma_frequency_eV": 4.64, "resistivity_times_mean_free_path_along_best_axis_1e-16_ohm_m2": 9.62, "resistivity_times_mean_free_path_along_worst_axis_1e-16_ohm_m2": 10.1}, "ground_state": {"method": "r²SCAN", "program": "dft", "energy_above_hull_meV_per_atom": 53, "magnetic_order": "none"}, "notes_on_the_results": {"notes": ["The plasma frequency is 4.63 eV in the ab plane and 4.64 along c, with a root mean square of 4.63. On their own k-mesh, these sums have 0.64 states per eV and atom at the Fermi level.", "The resistivity times λ is 10.1 × 10⁻¹⁶ Ω m² in the ab plane and 9.62 along c, with a harmonic mean of 9.90."]}, "run_times": {"this_property": ["r²SCAN single point with band energies, 10 runs (16 atoms, 245 k-points): from 10 s (bands at 50 k-points) to 37 s (bands at 795 k-points) on 16 vCPUs (AMD EPYC), summing to 4.0 min.", "BoltzTraP2, band interpolation and Boltzmann transport, 5 runs (16 atoms): from 5 s (11 bands, 50 irreducible k-points) to 24 s (12 bands, 1,590 irreducible k-points) on 4 vCPUs (AMD EPYC), summing to 48 s.", "Together these used 67 vCPU-minutes."]}}